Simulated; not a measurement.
{"formula": "AlSnO(BO3)", "space_group": "Pnma", "property": "electronic permittivity and Born charges", "method": {"name": "HSE06 perturbation theory, with the ions held, on the structure from r²SCAN", "program": "dft", "known_error": "In our tests of HSE06 on 19 crystals without moments, the electronic permittivity was typically 2% from the measured one, and at worst 35% too low."}, "notes": ["The indices and the reflectance, at normal incidence, hold well below the gap and above the vibrations, and the polarisability is by Clausius and Mossotti's relation. A single permittivity is a mean over directions, and the single index and the reflectance follow from the mean electronic permittivity. The principal indices are listed lowest first, and the birefringence is their spread.", "Tensors have x along a and y in the plane of a and b, and a Born tensor is that of the atom at its site's listed position, with a row for each direction of the field. An element's sites are numbered in the structure's order.", "The structure's stability wasn't tested in HSE06.", "The values leave out spin–orbit coupling.", "The remaining notes are on the crystal's structure and ground state.", "The gap in r²SCAN is typically 20 to 30% too narrow, by our tests."], "values": {"electronic_permittivity": 3.95, "refractive_index": 1.99, "principal_refractive_indices": [1.923, 1.952, 2.085], "birefringence": 0.163, "reflectance_below_the_gap": 0.109, "electronic_polarisability_Å3_per_formula_unit": 9.43, "electronic_permittivity_tensor": [[3.7, 0, 0], [0, 4.35, 0], [0, 0, 3.81]], "born_charges_e": [{"site": "Al", "mean": 3.14, "tensor": [[2.92, 0.1, -0.21], [0.05, 3.07, 0.07], [0, 0.04, 3.43]]}, {"site": "Sn", "mean": 3.03, "tensor": [[3.43, 0, 0.44], [0, 2.78, 0], [0.14, 0, 2.89]]}, {"site": "B", "mean": 2.36, "tensor": [[1.76, 0, -0.98], [0, 3.38, 0], [-0.57, 0, 1.93]]}, {"site": "O1", "mean": -1.9, "tensor": [[-2.04, 0, 0.89], [0, -1.74, 0], [0.63, 0, -1.91]]}, {"site": "O2", "mean": -2.28, "tensor": [[-2.94, 0, 0.54], [0, -1.62, 0], [0.34, 0, -2.27]]}, {"site": "O3", "mean": -2.18, "tensor": [[-1.57, -0.55, -0.23], [-0.78, -2.94, 0.4], [-0.05, 0.17, -2.03]]}]}, "structure": {"cell": {"a": 7.226, "b": 5.69, "c": 7.746}, "sites": [["Al", "4a", 0, 0, 0], ["Sn", "4c", 0.0933, 0.25, 0.3618], ["B", "4c", 0.2743, 0.25, 0.7646], ["O", "4c", 0.1572, 0.25, 0.9034], ["O", "4c", 0.4009, 0.25, 0.3808], ["O", "8d", 0.1637, 0.5419, 0.1928]], "relaxed_in": "r²SCAN", "starting_structure": "a guess, made by putting other elements into another crystal's structure, and relaxing or resizing it with learned potentials"}, "ground_state": {"method": "r²SCAN", "program": "dft", "energy_above_hull_meV_per_atom": 0, "magnetic_order": "none"}, "run_times": {"this_property": ["HSE06 single point (28 atoms, 8 k-points): 16 s on 16 vCPUs (AMD EPYC).", "HSE06 DFPT permittivity and Born charges with their ground state (28 atoms, 8 k-points, further k-points of its own for the field's response): 87 s on 16 vCPUs (AMD EPYC).", "Together these used 27 vCPU-minutes."]}}